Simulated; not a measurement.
{"formula": "V2SiO5", "space_group": "Fddd", "property": "vacancy", "of": {"defect": "V vacancy", "charge": 0}, "method": {"name": "r²SCAN+U (U = 1 eV on V) supercell, relaxed in a fixed cell", "program": "dft", "known_error": ""}, "notes": ["It is in an antiferromagnetic supercell of 80 atoms that repeats every 10.5 Å.", "With a U, the energy of elemental V has a shift that is fitted to measured formation enthalpies.", "In the compound the chemical potential of V is at most its element's, and wherever it is lower, the vacancy costs less by as much.", "Only the neutral defect was calculated, though in a crystal with a gap a charged one may cost less.", "The remaining notes are on the crystal's structure and ground state.", "In our tests on oxides, the gap in r²SCAN with a U missed measured ones by 0.5 eV on average, and was about as often too wide as too narrow.", "r²SCAN+U can choose the wrong magnetic order, or give one to a crystal that really has none.", "With a U, an order of the d orbitals can distort a crystal far more than it really does."], "structure": {"origin_choice": 2, "cell": {"a": 7.503, "b": 7.689, "c": 12.447}, "sites": [["V", "16c", 0, 0, 0], ["Si", "8b", 0.125, 0.125, 0.625], ["O", "8a", 0.125, 0.125, 0.125], ["O", "32h", 0.003, 0.0004, 0.3042]], "relaxed_in": "r²SCAN+U (U = 1 eV on V)", "starting_structure": "a calculated one from the Alexandria database"}, "values": {"formation_energy_with_its_atom_put_in_its_element_eV": 4.98, "element_as": "V's fitted energy", "change_of_net_moment_muB": 1.0}, "ground_state": {"method": "r²SCAN+U", "program": "dft", "energy_above_hull_meV_per_atom": 0, "magnetic_order": "antiferromagnetic"}, "notes_on_the_results": {"notes": ["Relaxing moves the nearest atoms: 6 O by 0.08 to 0.30 Å outwards.", "The crystal's gap in r²SCAN+U is 1.42 eV, and the vacancy leaves 6.0 empty states in it, about 0.8 eV above the valence band. Further empty levels lie down to about 0.2 eV under the conduction band.", "If V's charge in the crystal is +3, as was assumed, its vacancy leaves three holes. A U can hold them on single atoms, so relaxations were started with them on chosen atoms, and with none chosen. In the lowest, they go mainly to 2 V at 2.7 Å from the empty site. The moment within those atoms' spheres is 0.0 to 0.8 μB, against 1.5 in the crystal. Of the three starts, two ended in that state. The start with none chosen ended with them partly on 2 V at 2.7 Å, 0.18 eV higher. No start put a lone hole on a single anion. Other placements may be lower.", "A learned potential (PET-OMat) gave DFT its first guess, and found no other low minimum by pushing the atoms around this vacancy. Five further starting structures for DFT had a new bond or two between the vacancy's anions, or one anion moved into the empty site. Those gave no clearly lower form. Also relaxed: the same site from a starting structure with bonded anions, 0.10 eV higher (its largest move is O's 0.36 Å); the same site from a starting structure with bonded anions, 0.51 eV higher (its largest move is O's 0.32 Å and its highest filled level lies about 0.4 eV above the valence band).", "The remaining notes are on the crystal's structure and ground state.", "The crystal's relaxation began in space group I4_1/amd with 16 atoms in the primitive cell, and didn't keep that symmetry."]}, "run_times": {"this_property": ["The learned potential PET-OMat, relaxations of a supercell with a vacancy (79 atoms, 1 defect position): 62 s on 16 vCPUs (Intel Xeon).", "r²SCAN+U relaxation in a fixed cell, 19 runs (2×2×2 k-mesh, spin-polarised): from 97 s (80 atoms, 5 steps) to 11 min (79 atoms, 21 steps) on 16 vCPUs (AMD EPYC), summing to 1.7 h.", "r²SCAN+U single point, 2 runs (16 atoms, spin-polarised): 12 s (40 k-points) and 26 s (120 k-points) on 4 vCPUs (AMD EPYC).", "r²SCAN+U single point, 2 runs (79 atoms, 24 k-points, spin-polarised): 1.8 min each on 16 vCPUs (AMD EPYC).", "Together these used 29 vCPU-hours.", "Its runs, timed or not, include those on the perfect crystal, but not any shared ones behind its element's energy."]}}